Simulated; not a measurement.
{"formula": "HoPO4", "space_group": "I4_1/amd", "property": "the optical frequencies, with the atoms that move in each", "method": {"name": "lattice dynamics at Γ, starting from the crystal as relaxed in rev-vdW-DF2", "program": "VASP 6.6.1", "run_in": "rev-vdW-DF2", "as_run": ["VASP calculated the vibrations at Γ from displacements in rev-vdW-DF2, for the relaxed crystal."], "in_general": "The harmonic frequencies at the zone centre of the primitive cell are calculated in the ground state's own method and magnetic order, for a metal or an insulator. They leave out the longitudinal shift, anharmonicity and the rest of the zone, so they can't show that a crystal is stable. Against 15 or more crystals' measurements, r²SCAN's and HSE06's highest frequency was typically 2 or 3% off, more if soft. Our DFT code gives the force constants, or VASP the forces on displaced atoms, from which our own scripts take them. The scripts impose the crystal's symmetry and the acoustic sum rule, and find the modes.", "caveats": ["Our PAW files hold the 4f electrons of Ho in the core, as those of a trivalent ion, so its 4f moments and levels are left out unless a method treats that shell by name."]}, "notes": ["VASP calculated the vibrations at Γ from displacements in rev-vdW-DF2, for the relaxed crystal."], "values": {"lowest_optical_vibration_at_Γ_in_cm⁻¹": 107, "highest_vibration_at_Γ_without_the_longitudinal_shift_in_cm⁻¹": 1028}, "structure": {"origin_choice": 2, "cell": {"a": 6.877, "c": 6.025}, "sites": [["Ho", "4a", 0, 0.75, 0.125], ["P", "4b", 0, 0.25, 0.375], ["O", "16h", 0, 0.074, 0.2139]], "relaxed_in": "rev-vdW-DF2", "starting_structure": "a measured one from the Crystallography Open Database"}, "notes_on_the_results": {"notes": ["Optical vibrations at Γ in cm⁻¹, each with the element that has the largest share of its kinetic energy: 107 (100% O), 129 (×2, 73% Ho), 139 (94% Ho), 179 (×2, 73% O), 198 (×2, 50% O), 225 (100% O), 262 (55% O), 296 (×2, 72% O), 302 (66% O), 309 (100% O), 331 (×2, 95% O), 397 (100% O), 468 (100% O), 492 (×2, 71% O), 538 (100% O), 550 (×2, 78% O), 609 (65% O), 631 (70% O), 951 (100% O), 958 (×2, 59% O), 964 (100% O), 987 (×2, 59% O), 1026 (56% O), 1028 (61% O). In a polar crystal these are the transverse frequencies.", "Each element's frequency in cm⁻¹, if one of its atoms moved in every primitive cell, all in step, with the other atoms held, as a root mean square over sites and directions: Ho 153, P 710 and O 577. The root mean square of all the frequencies at Γ, with the three acoustic ones as zero, is 557 cm⁻¹."]}, "run_times": {"this_calculation": ["VASP, rev-vdW-DF2 forces in one displaced cell for Γ phonons, 8 runs (12 atoms, 4×4×4 k-mesh): 96 s to 2.1 min each on 16 vCPUs, summing to 15 min."]}}